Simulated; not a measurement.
{"formula": "Mg2Ga7", "space_group": "P-31m", "property": "optical response and colour of a metal", "method": {"name": "r²SCAN", "program": "dft", "known_error": "In our tests on 21 metals, its reflectance near 633 nm missed the measured one by 4 percentage points in the median, but by 19 to 28 in copper, TiN and AuAl₂, and in an earlier test by 38 in VN."}, "notes": ["The spectrum is that of independent particles, without local fields or spin–orbit coupling. The free electrons' damping isn't calculated, but taken as 0.1 eV. The transitions between bands are smeared by 0.1 eV, and their lifetimes, which would smooth peaks and dips, are left out.", "A reflectance is a flat surface's at normal incidence, and the colour is that of its mirror reflection in daylight. They and ε are means over polarisations. The film is free-standing and has that mean ε, and the sunlight is AM1.5G. The sphere is far smaller than the wavelength, and a value for a range is a mean over photon energy. The dip is the lowest clear local minimum from 390 to 750 nm, and its place is only rough.", "The lowest plasmon is taken as the first energy at which ε₁ rises through zero with an ε₂ under 2, or under 5 if that zero is sharp. The strongest peak of energy loss can lie far higher. Over 8 eV ε₁ often grazes zero, so the plasmon can be many eV wide, and another zero could have counted. Its energy hasn't been tested against measurement."], "values": {"unscreened_plasma_energy_of_free_electrons_eV": 8.13, "least_unscreened_plasma_energy_over_polarisations_eV": 6.31, "polarisation_of_plasmon_and_onset": "across c", "lowest_plasmon_eV": 13.43, "interband_onset_eV": null, "reflectance_percent": {"450 nm": 82, "550 nm": 77, "633 nm": 80, "650 nm": 80}, "permittivity_at_633_nm": {"ε1": -31, "ε2": 31}, "dip_in_reflectance": {"wavelength_nm": 560, "reflectance_percent": 77}, "interband_ε2": {"0.5 eV": 90, "0.75 eV": 85, "1 eV": 62, "1.25 eV": 51, "1.5 eV": 50, "2 eV": 29, "3 eV": 12, "5 eV": 1.9}, "plasmonic_quality_−ε1/ε2_at_633_nm": 0.98, "colour_CIELAB": {"L*": 91, "a*": 1, "b*": -3, "C*": 3}, "sunlight_absorbed_by_an_opaque_piece_percent": 18, "daylight_through_a_10_nm_film_percent": 10, "width_of_hyperbolic_range_eV": 0.0, "absorption_of_a_small_sphere_in_water_um2_per_um3": {"400 to 700 nm": 5.2, "700 to 1350 nm": 1.7}, "mean_interband_ε2_from_800_to_2500_nm": 65}, "structure": {"cell": {"a": 5.647, "c": 6.11}, "sites": [["Mg", "2c", "1/3", "2/3", 0], ["Ga", "1a", 0, 0, 0], ["Ga", "6k", 0.3247, 0, 0.3438]], "relaxed_in": "r²SCAN", "starting_structure": "a calculated one from the Alexandria database"}, "ground_state": {"method": "r²SCAN", "program": "dft", "energy_above_hull_meV_per_atom": 127, "magnetic_order": "none"}, "notes_on_the_results": {"notes": ["The free electrons' plasma energy is 8.13 eV (8.9 across c and 6.3 along c). The plasmon is given for light polarised across c, where the crystal conducts best. With the transitions between bands, the lowest plasmon lies at 13.43 eV, where that polarisation's ε₁ rises through zero and ε₂, with the free electrons' part, is 0.10.", "For light polarised across c, the ε₂ of the transitions between bands is already over 1 at 0.3 eV, the lowest energy that is looked at, so no onset is given. A clear window, in which it stays under 1 just above the plasmon, is looked for only where the plasmon lies under 5 eV.", "At 633 nm, depending on the polarisation, it reflects 82% across c and 75% along c, a contrast of 8 points by the unrounded values.", "The absorption of a small sphere of it in water has no strong, clear peak between 0.5 and 5 eV, but rises to 44 μm² per μm³ by 5 eV. The sphere's plasmon needs ε₁ near −3.5 and a small ε₂.", "From 1.19 eV to 1.35 eV, ε₁ is negative for one polarisation and positive for another. But to count as hyperbolic it has to be larger in size than ε₂ in both, and no such range is 0.05 eV wide. Within that stretch it comes nearest at 1.24 eV, where ε is −61 + 51i across c and 3.6 + 60i along c."]}, "run_times": {"this_property": ["r²SCAN single point with independent-particle optics (9 atoms, 448 k-points, 108 bands, k·p interpolation between the k-points): 2.2 min on 4 vCPUs (AMD EPYC)."]}}